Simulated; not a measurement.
{"formula": "Mo2CoPt", "space_group": "Pmmm", "property": "optical response and colour of a metal", "method": {"name": "r²SCAN", "program": "dft", "known_error": "In our tests on 21 metals, its reflectance near 633 nm missed the measured one by 4 percentage points in the median, but by 19 to 28 in copper, TiN and AuAl₂, and in an earlier test by 38 in VN."}, "notes": ["The spectrum is that of independent particles, without local fields or spin–orbit coupling. The free electrons' damping isn't calculated, but taken as 0.1 eV. The transitions between bands are smeared by 0.1 eV, and their lifetimes, which would smooth peaks and dips, are left out.", "A reflectance is a flat surface's at normal incidence, and the colour is that of its mirror reflection in daylight. They and ε are means over polarisations. The film is free-standing and has that mean ε, and the sunlight is AM1.5G. The sphere is far smaller than the wavelength, and a value for a range is a mean over photon energy.", "These are the figures of the magnetic order that is given, and can change much with that order. The plasma energy and colour can be far off if the moments are false.", "The lowest plasmon is taken as the first energy at which ε₁ rises through zero with an ε₂ under 2, or under 5 if that zero is sharp. The strongest peak of energy loss can lie far higher. Over 8 eV ε₁ often grazes zero, so the plasmon can be many eV wide, and another zero could have counted. Its energy hasn't been tested against measurement.", "The remaining notes are on the crystal's structure and ground state.", "r²SCAN puts the magnetic metals Cr, Fe and Co too low in energy beside many of their compounds, so one that has been made can seem unstable, most of all where that element is among its competing phases.", "r²SCAN can give a metal moments that are too large, or that the real one lacks, and can choose the wrong order."], "structure": {"cell": {"a": 2.698, "b": 3.892, "c": 5.423}, "sites": [["Mo", "2q", 0, 0, 0.2303], ["Co", "1f", 0.5, 0.5, 0], ["Pt", "1h", 0.5, 0.5, 0.5]], "relaxed_in": "r²SCAN", "starting_structure": "a calculated one from the Alexandria database"}, "values": {"unscreened_plasma_energy_of_free_electrons_eV": 4.76, "least_unscreened_plasma_energy_over_polarisations_eV": 3.65, "polarisation_of_plasmon_and_onset": "along a", "lowest_plasmon_eV": 13.74, "interband_onset_eV": null, "reflectance_percent": {"450 nm": 62, "550 nm": 65, "633 nm": 65, "650 nm": 65}, "permittivity_at_633_nm": {"ε1": -3.3, "ε2": 38}, "interband_ε2": {"0.5 eV": 111, "0.75 eV": 70, "1 eV": 57, "1.25 eV": 58, "1.5 eV": 50, "2 eV": 37, "3 eV": 27, "5 eV": 11}, "plasmonic_quality_−ε1/ε2_at_633_nm": 0.09, "colour_CIELAB": {"L*": 84, "a*": 1, "b*": 2, "C*": 2}, "sunlight_absorbed_by_an_opaque_piece_percent": 33, "daylight_through_a_10_nm_film_percent": 11, "width_of_hyperbolic_range_eV": 0.0, "absorption_of_a_small_sphere_in_water_um2_per_um3": {"400 to 700 nm": 8.5, "700 to 1350 nm": 2.8}, "mean_interband_ε2_from_800_to_2500_nm": 65}, "ground_state": {"method": "r²SCAN", "program": "dft", "energy_above_hull_meV_per_atom": 65, "magnetic_order": "antiferromagnetic"}, "notes_on_the_results": {"notes": ["The free electrons' plasma energy is 4.76 eV (5.9 along a, 4.4 along b and 3.6 along c). The plasmon is given for light polarised along a, where the crystal conducts best. With the transitions between bands, the lowest plasmon lies at 13.74 eV, where that polarisation's ε₁ rises through zero and ε₂, with the free electrons' part, is 1.8.", "For light polarised along a, the ε₂ of the transitions between bands is already over 1 at 0.3 eV, the lowest energy that is looked at, so no onset is given. A clear window, in which it stays under 1 just above the plasmon, is looked for only where the plasmon lies under 5 eV.", "At 633 nm, by axis, ε is −11 + 37i along a, −0.25 + 36i along b and 0.95 + 40i along c. Depending on the polarisation, it reflects 68% along a, 63% along b and 64% along c, a contrast of 5 points.", "The absorption of a small sphere of it in water has no strong, clear peak between 0.5 and 5 eV, but rises to 40 μm² per μm³ by 5 eV. The sphere's plasmon needs ε₁ near −3.5 and a small ε₂.", "From 0.51 eV to 1.37 eV, ε₁ is negative for one polarisation and positive for another, and that is the widest of several such stretches. But to count as hyperbolic it has to be larger in size than ε₂ in both, and no such range is 0.05 eV wide. Within that stretch it comes nearest at 0.96 eV, where ε is −31 + 60i along a, 0.07 + 66i along b and 28 + 55i along c."]}, "run_times": {"this_property": ["r²SCAN single point with independent-particle optics (8 atoms, 880 k-points, 440-point k-mesh for the optics, 141 bands, k·p interpolation between the k-points, spin-polarised): 2.9 min on 16 vCPUs (Intel Xeon)."]}}